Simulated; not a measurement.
{"formula": "ZrAs2O7", "space_group": "Pnnm", "property": "spin–orbit splittings at the band edges", "method": {"name": "r²SCAN with spin–orbit coupling", "program": "dft", "known_error": "In our tests on 11 semiconductors with no atom heavier than tellurium, r²SCAN's split-off energies were typically 5% under the measured ones (in Carrier and Wei, arXiv:cond-mat/0403409), while its gaps are usually too narrow, and its spin splittings have had only one test against measurement (Sakano et al., arXiv:1205.3005)."}, "notes": ["The bands, and so the gap, were made self-consistent with spin–orbit coupling, with no atom moved.", "The crystal has an inversion, which with time reversal keeps every level twofold, so no band's spins are split.", "The remaining notes are on the crystal's structure and ground state.", "The gap in r²SCAN is typically 20 to 30% too narrow, by our tests."], "structure": {"cell": {"a": 7.122, "b": 8.847, "c": 5.67}, "sites": [["Zr", "2a", 0, 0, 0], ["As", "4g", 0.1967, 0.3882, 0], ["O", "2c", 0, 0.5, 0], ["O", "4g", 0.1238, 0.2108, 0], ["O", "8h", 0.1868, 0.9297, 0.2563]], "relaxed_in": "r²SCAN", "starting_structure": "a guess, made by putting other elements into another crystal's structure, and relaxing or resizing it with learned potentials"}, "values": {"r²SCAN_gap_without_the_coupling_eV": 4.32, "r²SCAN_gap_with_the_coupling_eV": 4.32, "valence_top_at": "Γ", "conduction_bottom_at": "Γ", "valence_spin_splitting_meV": 0, "valence_spin_splitting_coefficient_α_eV_Å": 0, "conduction_spin_splitting_meV": 0, "conduction_spin_splitting_coefficient_α_eV_Å": 0}, "ground_state": {"method": "r²SCAN", "program": "dft", "energy_above_hull_meV_per_atom": 42, "magnetic_order": "none"}, "notes_on_the_results": {"notes": ["Without the coupling, neither edge is a threefold level that lies clear of the other bands, so no split-off energy is given.", "The remaining notes are on the crystal's structure and ground state.", "The crystal lies 42 meV per atom above another structure of this formula, one built by analogy with a form of TiAs₂O₇, in space group P2_1/c."]}, "run_times": {"this_property": ["r²SCAN+SOC single point with band energies (20 atoms, 24 k-points, with a search for the band edges over many further k-points): 14 s on 16 vCPUs (AMD EPYC)."]}}